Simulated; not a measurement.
{"formula": "Sr4ScTi3O12", "space_group": "Im-3m", "property": "magnetic moments under pressure", "method": {"name": "r²SCAN, from cells of slightly less and more volume with the shape and atoms relaxed, at 0 K", "program": "dft", "known_error": "In our tests of r²SCAN on three strongly magnetic metals, the net moment's fall with pressure was within 12% of the measured one in two of them, but three times too small in YFe₂, and in 29 crystals whose d ln m/d ln V was 1 or more, another meta-GGA found no magnetic order in half, and typically differed by a factor of two in the rest."}, "notes": ["The remaining notes are on the crystal's structure and ground state.", "Without a U, r²SCAN can turn an insulating oxide or halide with moments into a metal.", "r²SCAN can give a metal moments that are too large, or that the real one lacks, and can choose the wrong order."], "caution": "The crystal's structure or ground state is in some doubt; see the notes after the results.", "structure": {"cell": {"a": 7.911}, "sites": [["Sr", "8c", 0.25, 0.25, 0.25], ["Sc", "2a", 0, 0, 0], ["Ti", "6b", 0, 0.5, 0.5], ["O", "12d", 0.25, 0, 0.5], ["O", "12e", 0.2595, 0, 0]], "relaxed_in": "r²SCAN", "starting_structure": "a calculated one from the Alexandria database"}, "values": {"log_moment_slope_with_log_volume": 0.89, "hydrostatic_bulk_modulus_GPa": 172}, "ground_state": {"method": "r²SCAN", "program": "dft", "energy_above_hull_meV_per_atom": 31, "magnetic_order": "ferromagnetic", "kind_of_order_is_decided_in_this_method": false}, "notes_on_the_results": {"notes": ["With 2% less and more volume (steps of 0.02 in ln V), and the shape and atoms relaxed, in the same magnetic order, the pressure changes by +3.59 and −3.29 GPa, which is a bulk modulus of 172 GPa.", "The integral of the spin density's size, which is 0.07 μB per atom, changes by −1.90% when squeezed and by +1.65% when stretched, so d ln m/d ln V is 0.89. The net moment changes by −0.011 and +0.008 μB per formula unit.", "The remaining notes are on the crystal's structure and ground state.", "The magnetic order is undecided, since the lowest states are too close to rank with confidence.", "The ground state's Fermi level lies about 0.3 eV below a gap of about 2.6 eV, with 1 hole between them for every 20 atoms. A functional without exact exchange, or a high symmetry, can spread out a carrier that the real crystal traps."]}, "run_times": {"this_property": ["r²SCAN relaxation in a fixed cell, 3 runs (20 atoms, 8×8×8 k-mesh, spin-polarised, 3 steps): 18 to 21 s each on 16 vCPUs (AMD EPYC), summing to 59 s."]}}